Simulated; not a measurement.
{"formula": "Ag2TeO3", "space_group": "P2_1/c", "property": "point defect", "of": {"defect": "F on O's site", "site": ["O", "4e", 0.2424, 0.531, 0.1799]}, "method": {"name": "r²SCAN supercell at one k-point, searched from several starting structures in PBEsol, corrected for its size, and set against HSE06's band edges", "program": "VASP 6.6.1, with our DFT code for the band edges and the permittivity, and pydefect 0.10.1 for the correction"}, "notes": ["The band edges are HSE06's, by our DFT code, 3.1 eV apart. Aligned by the mean electrostatic potential, HSE06's valence-band top lies 0.80 eV below r²SCAN's, and its conduction-band bottom 0.32 eV above r²SCAN's, whose gap is 2.00 eV with the supercell's settings. These values leave out spin–orbit coupling, which narrows the ground state's gap by 0.03 eV. Unless it is said below, a deep level stays put while those edges move, so its depth changes by that edge's shift.", "Only the nearest neighbours are listed, so longer bonds may be left out.", "The remaining notes are on the crystal's structure and ground state.", "r²SCAN puts Cu's and Ag's filled d levels too high, so such a compound's gap is typically 0.8 to 1.5 eV too narrow, and can close."], "caution": "Some of these results are doubtful; see the notes after them.", "structure": {"cell": {"a": 4.912, "b": 10.467, "c": 7.149, "beta": 93.43}, "sites": [["Ag", "4e", 0.2635, 0.0737, 0.3861], ["Ag", "4e", 0.2625, 0.7521, 0.8867], ["Te", "4e", 0.2427, 0.0978, 0.8642], ["O", "4e", 0.1409, 0.611, 0.6277], ["O", "4e", 0.2424, 0.531, 0.1799], ["O", "4e", 0.2753, 0.2377, 0.6997]], "relaxed_in": "r²SCAN", "starting_structure": "a measured one from the Crystallography Open Database"}, "values": {"stable_charges": null, "transition_levels": null, "formation_energy_with_fermi_level_at_valence_band_top_eV": null, "formation_energy_with_fermi_level_in_mid_gap_eV": null}, "ground_state": {"method": "r²SCAN", "program": "our DFT code", "energy_above_hull_meV_per_atom": 32, "magnetic_order": "none"}, "notes_on_the_results": {"notes": ["Charges from +1 to −1 were calculated, in a supercell of 96 atoms whose images lie 11.8 Å apart. There, at one mean-value k-point, away from Γ, VASP relaxed 14 defect structures with PBEsol, and then, with r²SCAN, the best at each charge that the defect held. A relaxation stops, often at its first step in the second functional, once it is predicted to gain under 4 meV more in the first or 8 meV in the second, and that gain is counted. One that runs out of steps may have up to 50 meV left. The size correction (after Kumagai and Oba) uses a static permittivity of 10.0 to 13.6 by axis. Of three sites it is on the one that is lowest at a charge of +1, by 0.02 and 0.31 eV in PBEsol. Its other charges were started only there, and on another site its levels may differ.", "The defect's levels aren't settled, since at a charge of 0 and −1 the whole cell rearranged. Started from the same rearrangement, the perfect supercell gains nothing that matters in PBEsol, so the rearrangement is the defect's own, and reaches too far for this cell.", "The study goes on without counting those runs of the defect, so none of the numbers below is settled. As the Fermi level rises through the gap, the defect's charge goes from +1 to −1. (+1/−1) lies 2.04 eV above the valence-band top and 1.07 eV below the conduction-band bottom. It takes more than one electron at once, but there the charge 0 lies 0.04 eV higher with its electron self-trapped (and its self-interaction taken out), so near that a negative U isn't shown. A missing state could only deepen the donor level.", "At a charge of +1, it has 1 Te at 2.02 Å and 1 Ag at 2.51 Å, where O had 1 Te at 1.89 Å and 1 Ag at 2.38 Å. At a charge of −1, it has 5 Ag at 2.39 to 2.81 Å and 1 Te at 2.71 Å, where O had 1 Te at 1.89 Å and 3 Ag at 2.38 to 2.54 Å, and lies 1.0 Å off the site, and one O atom has moved 0.9 Å away from the defect's site.", "Formation energy, not settled: 0.78 eV with the Fermi level in mid-gap (−0.78 eV at the valence-band top and 0.19 eV at the conduction-band bottom), with chemical potentials, counted from the elements at 0 K, of −2.53 eV for F and −0.84 eV for O, in equilibrium with solid TeO₂ from the Materials Project, solid Ag₁₃O₆Te (structure by analogy), solid AgTeO₃ from the Materials Project and solid Te₂O₃F₂ from the Materials Project. By these energies the crystal can't form from O₂ at 1000 K and 1 bar (−1.10 eV for O), so, of the growths that its competing phases allow, the one that needs the least of that gas is taken, whether or not it is the best. Where the energy is below zero, the defect would form until it had moved the Fermi level. These energies put the crystal 32 meV per atom above its competing phases of other formulas, so it is taken as level with them, which narrows the chemical potentials' range or fixes them.", "At a charge of 0 the defect can capture a hole from the valence-band top, which frees 2.09 eV. Its luminescence isn't settled, since its levels aren't, so these numbers are only for information. The atoms then move, by 13.5 amu^½ Å in mass-weighted distance, and give 1.04 eV to phonons, so the emission peaks at 1.05 eV. Of that relaxation, 0.17 eV is the correction for the cell's size, mostly for the ions' polarisation beyond it. The motion and its forces are only those within the cell. By the forces that set off that motion, the phonons' mean energy is 27 meV, and so the Huang–Rhys factor is 38. That makes the band 0.39 eV wide at half its height in the cold, and 0.57 eV at 300 K. The two states' parabolas cross 0.26 eV up, which is the classical barrier to capture without light. Any error in HSE06's gap passes into these energies. This capture is at the level (+1/0), 2.09 eV above the valence-band top and 1.03 eV below the conduction-band bottom. That isn't among the levels above, since the state at a charge of 0 misses being stable by 0.04 eV where it comes nearest. In that state the electron traps itself. 26% of its orbital is on one Te, with 17% on one Ag, 18% in all on two O and 7% on one F nearby. The Te's 3 bonds to O, of 1.86 to 2.41 Å, lengthen by between 0.03 and 0.57 Å, and its bond to F, of 2.02 Å, lengthens by 0.27 Å. The Te moves 0.46 Å relative to those neighbours. Of the atoms that hold it, one Ag and one Te close from 3.49 to 2.80 Å.", "At a charge of 0 and −1 at least one starting structure didn't settle, or rearranged the whole cell, and is left out.", "These further numbers aren't settled. States at a charge of 0 and −1 aren't counted, since the whole cell rearranged. If they are counted, then by r²SCAN's own states, at +1, 0 and −1, without the trapped one, the uncounted state at a charge of 0 misses being stable by 0.29 eV, and the uncounted state at a charge of −1 misses being stable by 0.48 eV."], "on_the_method": {"known_error": "Twenty donors' levels were 0.15 eV from measured ones on average, but the seven deeper than 0.1 eV were 0.4 off and the worst 1.4; formation energies were 0.5 eV off for Schottky and Frenkel pairs, nearly all in halides, and a like calculation of neutral oxygen vacancies was 0.8 eV off."}}, "run_times": {"this_property": ["Our DFT code, r²SCAN single point (24 atoms, 36 k-points): 12 s on 4 vCPUs (AMD EPYC 9R45).", "Our DFT code, HSE06 single point with band energies (24 atoms, 45 k-points, bands at 1 k-point): 5.6 min on 16 vCPUs (AMD EPYC).", "Our DFT code, r²SCAN single point with band energies (24 atoms, 72 k-points, bands at 4 k-points): 14 s on 16 vCPUs (AMD EPYC).", "Our DFT code, r²SCAN DFPT Γ-point phonons, permittivity and Born charges with their ground state (24 atoms, 48 k-points, further k-points of its own for the field's response): 2.0 min on 16 vCPUs (Intel Xeon).", "pydefect, finite-size charge corrections, 20 runs: 2 to 4 s each on 4 vCPUs (AMD EPYC), summing to 50 s.", "Its runs, timed or not, include those on the perfect crystal, and any on an element, but not those behind its hull of competing phases."]}}